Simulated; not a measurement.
{"formula": "Cu2TeSe3", "space_group": "Cc", "property": "refractive index and optical absorption", "method": {"name": "r²SCAN by independent particles, moved to HSE06's gap, without excitons, local fields, phonons or spin–orbit coupling", "program": "dft", "known_error": "In our tests on 54 crystals with direct gaps over 1.2 eV, it missed the refractive index measured below the gap by 3% on average, while Abbe numbers were about a quarter too high, and absorption near the edge was often only half the measured."}, "notes": ["Local fields, which are strong in a molecule or a molecular ion, would lower the index most along its bonds, and can halve the birefringence. If p, d or f levels of Te form a band edge, spin–orbit coupling mixes them, which can brighten a weak or forbidden transition, though not one that parity forbids.", "The onsets share the error of HSE06's gap. In our tests on 80 compounds of Cu or Ag, HSE06 missed the measured gap by 0.35 eV on average, and was usually too narrow.", "Coordinates of k are in the reciprocal axes of the conventional cell.", "The remaining notes are on the crystal's structure and ground state.", "r²SCAN puts Cu's and Ag's filled d levels too high, so such a compound's gap is typically 0.6 to 1.1 eV too narrow, and can close."], "caution": "Some of these results are doubtful; see the notes after them.", "values": {"refractive_index_at_long_wavelengths": 3.63, "electronic_permittivity": 13.2, "refractive_index_at_589_nm": 4.19, "refractive_index_at_589_nm_by_polarisation": {"at 9° from a": 3.89, "along b": 4.47, "nearly perpendicular to the ab plane": 4.26}, "birefringence_at_long_wavelengths": 0.386, "birefringence_at_589_nm": 0.578, "abbe_number": null, "onset_of_direct_absorption_at_1_per_μm_eV": 1.5, "onset_above_band_gap_eV": 0.4, "onset_of_direct_absorption_at_10_per_μm_eV": 1.62, "direct_absorption_at_589_nm_per_μm": 38, "efficiency_of_an_ideal_solar_cell_0.5_μm_thick_by_direct_absorption_percent": 21.1}, "structure": {"cell": {"a": 6.773, "b": 11.558, "c": 7.581, "beta": 109.39}, "sites": [["Cu", "4a", 0, 0.0588, 0], ["Cu", "4a", 0.0455, 0.2601, 0.5172], ["Te", "4a", 0.0082, 0.3677, 0.9713], ["Se", "4a", 0.3646, 0.0604, 0.0403], ["Se", "4a", 0.406, 0.3965, 0.1572], ["Se", "4a", 0.4131, 0.2849, 0.6814]], "relaxed_in": "r²SCAN", "starting_structure": "a calculated one from the Alexandria database"}, "ground_state": {"method": "r²SCAN", "program": "dft", "energy_above_hull_meV_per_atom": 57, "magnetic_order": "none"}, "notes_on_the_results": {"notes": ["Every transition is moved up by 0.63 eV, which makes the least direct gap 1.50 eV, as in HSE06. The band gap in HSE06 is 1.10 eV, and without phonons nothing is absorbed between the two.", "The transition across r²SCAN's least direct gap, at a point near k = (0.08, 0.17, 0.14), is weak: its Kane energy 2|p|²/m is 0.57 eV, as a mean over polarisations. The first transition at that point whose mean Kane energy is 1 eV or more lies 0.48 eV higher.", "The polarisations' onsets lie close together: their spread, from where one reaches 1 per μm to where all do, is 0.02 eV.", "Up to 9 eV, the mean ε₂, smoothed by 0.1 eV, has peaks of 16 at 2.9 eV and 7.8 at 6.2 eV.", "Light of 589 nm lies above the direct gap, so the index there is the real part of a complex one, which we haven't tested and which can change fast with the wavelength. The mean index doesn't rise from 656 nm to 486, where it is 4.58 and 3.64, so it has no Abbe number.", "Sunlight (AM1.5G) offers 44.3 mA/cm² above the band gap of 1.10 eV, of which a film 500 nm thick on a mirror, with no reflection at its front, absorbs 28.9 by direct transitions. With only the radiative loss of a perfect absorber with that gap, a film's efficiency would be 21.1%. With so indirect a gap a real film also absorbs with a phonon's help, as silicon does, and could be far more efficient.", "Spin–orbit coupling, which is left out, narrows the least direct gap by 0.13 eV, and may move the onsets by as much."]}, "run_times": {"this_property": ["HSE06 single point with band energies (12 atoms, 63 k-points, bands at 14 k-points): 47 s on 16 vCPUs (AMD EPYC).", "r²SCAN single point with independent-particle optics (12 atoms, 108 k-points, 155 bands, k·p interpolation between the k-points): 3.0 min on 4 vCPUs (Intel Xeon).", "r²SCAN single point with independent-particle optics (12 atoms, 108 k-points, 1 k-point for the optics, 18 empty bands): 2.1 min on 4 vCPUs (Intel Xeon).", "Together these used 33 vCPU-minutes."]}}